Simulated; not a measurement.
{"formula": "Zn3B7O13Cl", "space_group": "R3c", "property": "electric field gradients and quadrupole couplings", "method": {"name": "r²SCAN", "program": "dft", "known_error": "In our tests on 74 crystals, 83 quadrupole couplings of various elements lay typically 10% from the measured ones, and within 25% four times in five, though small ones can be far off."}, "notes": ["The gradients are for atoms at rest. Vzz is the tensor's principal value of largest size. A coupling is the size of eQVzz/h, for the isotope's tabulated quadrupole moment Q (Stone, IAEA, INDC(NDS)-0833, 2021). A site's number counts its element's sites in the structure's order.", "The remaining notes are on the crystal's structure and ground state.", "The gap in r²SCAN is typically 20 to 30% too narrow, by our tests."], "values": {"sites": {"Zn": {"Vzz_1e21_V_per_m2": 7.89, "asymmetry": 0.13, "isotope": "67Zn", "quadrupole_coupling_size_MHz": 23.3, "highest_NQR_line_MHz": 6.96}, "B1": {"Vzz_1e21_V_per_m2": 2.67, "asymmetry": 0.0, "isotope": "11B", "quadrupole_coupling_size_MHz": 2.62, "highest_NQR_line_MHz": 1.31}, "B2": {"Vzz_1e21_V_per_m2": 0.4, "asymmetry": 0.31, "isotope": "11B", "quadrupole_coupling_size_MHz": 0.394, "highest_NQR_line_MHz": 0.2}, "B3": {"Vzz_1e21_V_per_m2": 0.65, "asymmetry": 0.13, "isotope": "11B", "quadrupole_coupling_size_MHz": 0.636, "highest_NQR_line_MHz": 0.319}, "O1": {"Vzz_1e21_V_per_m2": -10.5, "asymmetry": 0.0, "isotope": "17O", "quadrupole_coupling_size_MHz": 6.5, "highest_NQR_line_MHz": 1.95}, "O2": {"Vzz_1e21_V_per_m2": -8.6, "asymmetry": 0.61, "isotope": "17O", "quadrupole_coupling_size_MHz": 5.32, "highest_NQR_line_MHz": 1.5}, "O3": {"Vzz_1e21_V_per_m2": -10.4, "asymmetry": 0.32, "isotope": "17O", "quadrupole_coupling_size_MHz": 6.42, "highest_NQR_line_MHz": 1.89}, "O4": {"Vzz_1e21_V_per_m2": -10.2, "asymmetry": 0.52, "isotope": "17O", "quadrupole_coupling_size_MHz": 6.34, "highest_NQR_line_MHz": 1.81}, "O5": {"Vzz_1e21_V_per_m2": -10.3, "asymmetry": 0.43, "isotope": "17O", "quadrupole_coupling_size_MHz": 6.37, "highest_NQR_line_MHz": 1.85}, "Cl": {"Vzz_1e21_V_per_m2": -2.59, "asymmetry": 0.0, "Vzz_axis": "along c", "isotope": "35Cl", "quadrupole_coupling_size_MHz": 5.11, "highest_NQR_line_MHz": 2.56}}}, "structure": {"cell": {"a": 8.532, "c": 20.976}, "sites": [["Zn", "18b", 0.041, 0.5198, 0], ["B", "6a", 0, 0, 0.1094], ["B", "18b", 0.0042, 0.5017, 0.2564], ["B", "18b", 0.102, 0.2043, 0.4781], ["O", "6a", 0, 0, 0.4955], ["O", "18b", -0.0005, 0.16, 0.612], ["O", "18b", 0.023, 0.2213, 0.9187], ["O", "18b", 0.0261, 0.4373, 0.6947], ["O", "18b", 0.0704, 0.3755, 0.1371], ["Cl", "6a", 0, 0, 0.2747]], "relaxed_in": "r²SCAN", "starting_structure": "a calculated one from the Materials Project"}, "ground_state": {"method": "r²SCAN", "program": "dft", "energy_above_hull_meV_per_atom": 0, "magnetic_order": "none"}, "notes_on_the_results": {"notes": ["By Löwdin's projections, Cl's p orbital along the axis of Vzz holds 1.91 electrons, and the two across it 1.88 each on average. These counts move charge from anions to cations, so they compare only between sites with like neighbours, and to about 0.03 electron. In our tests an imbalance of under 0.2 electron followed the gradient poorly."]}, "run_times": {"this_property": ["r²SCAN single point with electric field gradients (48 atoms, 108 k-points): 16 s on 16 vCPUs (AMD EPYC).", "r²SCAN single point (48 atoms, 108 k-points): 28 s on 16 vCPUs (AMD EPYC).", "Together these used 12 vCPU-minutes."]}}